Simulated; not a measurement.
{"formula": "Sc2ZrSn", "space_group": "P4/mmm", "property": "magnetic ordering temperature, exchange couplings and magnons", "method": {"name": "r²SCAN linear response, with a classical Monte Carlo", "program": "The DFT code and UppASD 6.0.2"}, "notes": ["The spins are turned slightly, with all the electrons free to relax, and the energy is mapped on E = −Σ J e·e over pairs of unit vectors, so a positive J favours parallel spins.", "The model leaves out anisotropy, which can hold a collinear order against a small gain.", "The Curie–Weiss temperature is much rougher than an ordering temperature, and can have the wrong sign where couplings compete.", "A coupling's neighbours are the number of such pairs that an atom of its first site has, on average.", "The values leave out spin–orbit coupling.", "The remaining notes are on the crystal's structure and ground state.", "r²SCAN can give a metal moments that are too large, or that the real one lacks, and can choose the wrong order."], "caution": "Some of these results are doubtful; see the notes after them.", "values": {"curie_temperature_K": null, "mean_field_temperature_K": null, "curie_weiss_temperature_K": 244, "model_keeps_the_order": false, "magnon_bandwidth_meV": null, "mean_spins_with_what_they_induce_μB": {"Sc": 0.65, "Zr": 1.05}, "chief_couplings": [{"pair": "Sc–Zr", "distance_Å": 3.18, "neighbours": 4, "J_meV": 11.2}, {"pair": "Sc–Zr", "distance_Å": 5.52, "neighbours": 8, "J_meV": 2.7}, {"pair": "Sc–Sc", "distance_Å": 3.19, "neighbours": 4, "J_meV": 11.8}, {"pair": "Sc–Sc", "distance_Å": 4.47, "neighbours": 2, "J_meV": 6.5}, {"pair": "Sc–Sc", "distance_Å": 4.51, "neighbours": 2, "J_meV": -7.4}, {"pair": "Sc–Sc", "distance_Å": 4.51, "neighbours": 2, "J_meV": 6.9}, {"pair": "Sc–Sc", "distance_Å": 6.35, "neighbours": 4, "J_meV": -4.5}, {"pair": "Sc–Sc", "distance_Å": 6.35, "neighbours": 4, "J_meV": 1.5}, {"pair": "Zr–Zr", "distance_Å": 4.47, "neighbours": 2, "J_meV": -9.5}]}, "structure": {"cell": {"a": 4.513, "c": 4.471}, "sites": [["Sc", "2e", 0, 0.5, 0.5], ["Zr", "1a", 0, 0, 0], ["Sn", "1c", 0.5, 0.5, 0]], "relaxed_in": "r²SCAN", "starting_structure": "a calculated one from the Alexandria database"}, "ground_state": {"method": "r²SCAN", "program": "dft", "energy_above_hull_meV_per_atom": 86, "magnetic_order": "ferromagnetic"}, "notes_on_the_results": {"notes": ["In this calculation it is a metal. The moment on Sn (0.12 μB) counts as induced, and not as a spin. Induced moments are by Hirshfeld's partitioning.", "All of one atom's couplings add up to: Sc +75.5, Zr +74.2 meV. The model fades them out between 12 and 24 Å, and each sum is of the faded ones, though the chief couplings are given whole. Couplings that aren't listed change these sums markedly.", "Cooled in UppASD, the model ends in a spiral or canted state, 0.76 meV per spin below this order. That gain is 2.0% of the cooled state's energy. In that state the Sc–Zr pairs at 3.18 Å that are parallel in this order have a mean cosine of +0.48, and the Sc–Zr pairs at 5.52 Å that are parallel in this order have a mean cosine of +0.17.", "In a classical Monte Carlo (UppASD) the cooled state orders at 141 K, against 314 K in mean field. Since that state isn't the collinear order that was calculated, neither of its temperatures is given as a value. Couplings from small turns may not hold so far from the calculated order, so they suggest only that turning some spins would lower it. Moments this small change their size as they turn, which the model leaves out, so the temperatures may be wrong by a factor of two or more.", "The response is on a k-mesh of 972 points, with a smearing of 0.1 eV.", "A metal's distant couplings converge slowly. In our test on 142 metals of up to 16 atoms, by the force theorem, a k-mesh 1.5 times as fine, with the couplings faded out by 36 Å, changed the mean-field temperature by a median 1%. It changed those stiffnesses and magnon speeds that we would give as values by a median 3%, and one in ten by over 14%, and it reversed the order's stability against small turns in 9 of the metals."]}, "run_times": {"this_property": ["r²SCAN single point (4 atoms, 150 k-points, spin-polarised, light settings): 7 s on 4 vCPUs (AMD EPYC).", "r²SCAN single point with exchange couplings (4 atoms, 972 k-points, spin-polarised): 28 min on 4 vCPUs (Intel Xeon).", "UppASD, classical Heisenberg Monte Carlo temperature scan with the model's ground state (3 spins and 2,855 couplings per cell, supercells of some thousands of spins): 11 min on 4 vCPUs (AMD EPYC).", "Together these used 2.6 vCPU-hours."]}}